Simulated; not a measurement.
{"material": "Ru₂B₃ on Ge(111)", "family": "metallic compounds on silicon and germanium", "design": {"semiconductor": "Ge", "face": "(111)", "contact": "Ru2B3"}, "name": "Ru₂B₃ on Ge(111)", "semiconductor": "Ge", "semiconductor_face": "(111)", "contact": "Ru2B3", "contact_structure": "relaxed from COD 1510952", "contact_space_group": "P6_3/mmc", "spin": "none, so any magnetic order is left out", "terminating_element": null, "segregated_element": null, "method": "Periodic cells of alternating semiconductor and contact, each with two interfaces and its own orientation of the contact, which takes the strain. The learned potential PET-MAD chose each cell's endings and arrangement. Our DFT code then relaxed all but the semiconductor's middle in r²SCAN (PAW, 480 eV). A barrier joins r²SCAN's Fermi level to the bulk's HSE06 band edges through the electrostatic potential in that middle, with spin–orbit coupling in the valence edge. It and the interface energy are means of the cell's two interfaces. The interface energy is against the bulk semiconductor and the strained contact, whose strain energy is the learned potential's, at the chemical potentials given, which are in the middle of any range that is left free, and against the pure element for any added atoms. That with no reservoir has each cell at the potentials that favour it least, of those that the two crystals allow. A relaxation has settled once its forces are under 0.12 eV/Å and the next step promises under 0.03 eV, or once they are under 0.35 eV/Å and two steps have gained under 0.03 eV.", "check_against_measurements": {"summary": "This method failed its comparison with measurements on such contacts. Against published barriers of 12 compound contacts on Si and Ge, half of them sputtered nitrides and most with one reading, it was 0.30 eV off (root mean square). The difference between two contacts was 0.36 eV off, which is worse than the 0.26 eV of predicting none, and had the right sign in only 7 of 18 pairs that differ by 0.2 eV or more. Three of the nitrides, including the worst miss, had an amorphous layer at the interface, which the calculation lacks, but it fails without them too. SiGe and interface energies are unchecked. So these values are this method's, and aren't known to be a real contact's.", "properties": {}}, "known_limit": "In the comparison with measurements, six of the seven contacts on Ge whose electron barriers were calculated under 0.35 eV measure 0.49 to 0.60 eV. So a low calculated electron barrier on Ge, or a high one for holes, is probably not a real contact's.", "notes": ["every interface is clean and at 0 K; the search lets the outer 3 to 4 Å of each crystal mix, which for a reactive metal can take up most or all of the contact, as that may be only 11 Å thick", "the search is short and can miss the lowest arrangement, and the barriers have no image lowering or band bending", "the k-mesh is shifted to leave out the zone's centre, so states at a band's very edge aren't sampled; a negative barrier means that the Fermi level lies in the band, and its size is rough", "VASP supplied the band edges' small steps from the k-mesh to the true extrema, and the spin–orbit shift"], "caution": "Some of these results are doubtful; see the notes after them.", "electron_barrier_eV": 0.73, "hole_barrier_eV": -0.07, "hse06_band_gap_eV": 0.65, "interface_energy_J_per_m2": 1.15, "interface_energy_with_no_reservoir_J_per_m2": 1.7, "values_are": "means over the cells", "cells_without_a_result": 0, "barrier_standard_error_eV": 0.1, "barrier_standard_error_is": "from the 0.14 eV by which such a contact's cells usually scatter", "chemical_potentials_against_the_elements_eV": {"Ge": 0.0, "Ru": -0.45, "B": -0.3}, "cells": [{"contact_face": "(0001)", "contact_strains_percent": [1.2, 1.2], "area_angstrom2": 97.6, "formula": "B117Ge105Ru91", "electron_barrier_eV": 0.75, "hole_barrier_eV": -0.1, "interface_energy_J_per_m2": 0.96, "k_mesh": [4, 4, 1], "largest_force_eV_per_angstrom": 0.063, "relaxation_settled": true, "thickest_mixed_layer_angstrom": 0.0, "contact_atoms": 208, "contact_atoms_over_3.6_angstrom_from_the_semiconductors": 162, "structure_from_the_learned_potential": {"lattice_angstrom": [[-2.007, 10.427, 0.0], [-8.027, -6.951, 0.0], [2.802, -1.965, 44.961]], "species": ["B", "B", "B", "B", "B", "B", "B", "B", "B", "B", "B", "B", "B", "B", "B", "B", "B", "B", "B", "B", "B", "B", "B", "B", "B", "B", "Ru", "Ru", "Ru", "Ru", "Ru", "Ru", "Ru", "Ru", "Ru", "Ru", "Ru", "Ru", "Ru", "Ge", "Ge", "Ge", "Ge", "Ge", "Ge", "Ge", "Ge", "Ge", "Ge", "Ge", "Ge", "Ge", "Ge", "Ge", "Ge", "Ge", "Ge", "Ge", "Ge", "Ge", "Ge", "Ge", "Ge", "Ge", "Ge", "Ge", "Ge", "Ge", "Ge", "Ge", "Ge", "Ge", "Ge", "Ge", "Ge", "Ge", "Ge", "Ge", "Ge", "Ge", "Ge", "Ge", "Ge", "Ge", "Ge", "Ge", "Ge", "Ge", "Ge", "Ge", "Ge", "Ge", "Ge", "Ge", "Ge", "Ge", "Ge", "Ge", "Ge", "Ge", "Ge", "Ge", "Ge", "Ge", "Ge", "Ge", "Ge", "Ge", "Ge", "Ge", "Ge", "Ge", "Ge", "Ge", "Ge", "Ge", "Ge", "Ge", "Ge", "Ge", "Ge", "Ge", "Ge", "Ge", "Ge", "Ge", "Ge", "Ge", "Ge", "Ge", "Ge", "Ge", "Ge", "Ge", "Ge", "Ge", "Ge", "Ge", "Ge", "Ge", "Ge", "Ge", "Ge", "Ge", "Ru", "Ru", "Ru", "Ru", "Ru", "Ru", "Ru", "Ru", "Ru", "Ru", "Ru", "Ru", "Ru", "B", "B", "B", "B", "B", "B", "B", "B", "B", "B", "B", "B", "B", "Ru", "Ru", "Ru", "Ru", "Ru", "Ru", "Ru", "Ru", "Ru", "Ru", "Ru", "Ru", "Ru", "B", "B", "B", "B", "B", "B", "B", "B", "B", "B", "B", "B", "B", "B", "B", "B", "B", "B", "B", "B", "B", "B", "B", "B", "B", "B", "Ru", "Ru", "Ru", "Ru", "Ru", "Ru", "Ru", "Ru", "Ru", "Ru", "Ru", "Ru", "Ru", "B", "B", "B", "B", "B", "B", "B", "B", "B", "B", "B", "B", "B", "Ru", "Ru", "Ru", "Ru", "Ru", "Ru", "Ru", "Ru", "Ru", "Ru", "Ru", "Ru", "Ru", "B", "B", "B", "B", "B", "B", "B", "B", "B", "B", "B", "B", "B", "B", "B", "B", "B", "B", "B", "B", "B", "B", "B", "B", "B", "B", "Ru", "Ru", "Ru", "Ru", "Ru", "Ru", "Ru", "Ru", "Ru", "Ru", "Ru", "Ru", "Ru", "B", "B", "B", "B", "B", "B", "B", "B", "B", "B", "B", "B", "B", "Ru", "Ru", "Ru", "Ru", "Ru", "Ru", "Ru", "Ru", "Ru", "Ru", "Ru", "Ru", "Ru"], "cartesian_positions_angstrom": [[-4.779, -3.831, -15.149], [-4.311, 1.252, -15.149], [-8.948, -0.884, -15.149], [-5.549, 3.92, -15.148], [-3.856, 6.334, -15.149], [-2.612, 3.659, -15.148], [-7.699, -3.563, -15.137], [-3.084, -1.41, -15.136], [-7.256, 1.51, -15.136], [-8.482, 4.187, -15.13], [-1.378, 0.988, -15.13], [-2.159, 8.74, -15.129], [-6.013, -1.154, -15.102], [-5.403, 5.613, -14.35], [-4.151, 2.941, -14.35], [-2.464, 5.36, -14.35], [-3.705, 8.041, -14.345], [-7.104, 3.198, -14.345], [-1.209, 2.676, -14.345], [-1.999, 10.431, -14.335], [-5.861, 0.55, -14.325], [-4.614, -2.136, -14.324], [-7.564, -1.874, -14.326], [-6.321, -4.57, -14.326], [-8.817, 0.821, -14.325], [-2.9, 0.286, -14.325], [-4.311, 1.213, -13.022], [-4.815, -3.81, -13.022], [-8.914, -0.864, -13.022], [-7.257, 1.482, -12.999], [-7.675, -3.547, -13.0], [-3.11, -1.396, -12.997], [-5.56, 3.905, -13.0], [-3.868, 6.351, -13.001], [-2.594, 3.661, -13.0], [-8.481, 4.15, -12.988], [-1.345, 1.009, -12.986], [-2.195, 8.758, -12.986], [-6.013, -1.153, -12.937], [-5.495, 5.656, -11.066], [-4.134, 2.843, -11.065], [-7.082, 3.113, -11.059], [-2.386, 5.422, -11.066], [-1.142, 2.736, -11.058], [-3.791, 8.062, -11.057], [-6.155, -3.134, -11.028], [-4.224, -0.287, -11.026], [-7.663, -0.037, -11.027], [-1.998, 10.429, -11.009], [-6.08, 3.448, -8.755], [-1.948, 3.434, -8.759], [-4.001, 7.021, -8.755], [-4.044, -0.023, -8.594], [-6.019, -3.433, -8.596], [-7.985, -0.019, -8.594], [-2.003, 10.427, -8.566], [-4.009, 4.634, -7.882], [-8.018, 4.656, -7.789], [-1.986, 8.096, -7.788], [-2.025, 1.153, -7.788], [-6.024, 1.176, -7.77], [-3.991, -2.32, -7.769], [-8.037, -2.332, -7.77], [-8.027, -2.317, -5.325], [-2.007, 8.11, -5.325], [-6.02, 1.158, -5.325], [-8.027, 4.634, -5.325], [-2.007, 1.158, -5.325], [-4.013, 4.634, -5.325], [-4.013, -2.317, -5.325], [-6.02, -1.158, -4.506], [-8.027, 2.317, -4.506], [-4.013, 2.317, -4.506], [-6.02, 5.793, -4.506], [-8.027, -4.634, -4.506], [-2.007, 5.793, -4.506], [-2.007, -1.158, -4.506], [-6.02, -1.158, -2.048], [-8.027, 2.317, -2.048], [-4.013, 2.317, -2.048], [-6.02, 5.793, -2.048], [-8.027, -4.634, -2.048], [-2.007, 5.793, -2.048], [-2.007, -1.158, -2.048], [-4.013, 0.0, -1.229], [-6.02, 3.476, -1.229], [-2.007, 3.476, -1.229], [-4.013, 6.951, -1.229], [-6.02, -3.476, -1.229], [-8.027, 0.0, -1.229], [-2.007, 10.427, -1.229], [-4.013, 0.0, 1.229], [-6.02, 3.476, 1.229], [-2.007, 3.476, 1.229], [-4.013, 6.951, 1.229], [-6.02, -3.476, 1.229], [-8.027, 0.0, 1.229], [0.0, 0.0, 1.229], [-2.007, 1.158, 2.048], [-4.013, 4.634, 2.048], [-8.027, -2.317, 2.048], [-2.007, 8.11, 2.048], [-4.013, -2.317, 2.048], [-6.02, 1.158, 2.048], [-8.027, 4.634, 2.048], [-2.007, 1.158, 4.506], [-4.013, 4.634, 4.506], [-8.027, -2.317, 4.506], [-2.007, 8.11, 4.506], [-4.013, -2.317, 4.506], [-6.02, 1.158, 4.506], [-8.027, 4.634, 4.506], [-8.027, -4.634, 5.325], [-2.007, 5.793, 5.325], [-6.02, -1.158, 5.325], [-8.027, 2.317, 5.325], [-2.007, -1.158, 5.325], [-4.013, 2.317, 5.325], [-6.02, 5.793, 5.325], [-6.019, -1.157, 7.722], [-2.01, -1.162, 7.802], [-8.028, -4.632, 7.804], [-8.022, 2.314, 7.804], [-6.001, 5.781, 7.8], [-4.018, 2.345, 7.807], [-2.028, 5.774, 7.813], [-6.015, -3.442, 8.591], [-4.042, -0.012, 8.594], [-8.0, -0.021, 8.6], [-10.031, 3.473, 8.631], [-4.04, 6.986, 8.753], [-6.05, 3.447, 8.765], [-1.969, 3.462, 8.774], [-6.225, -3.002, 11.017], [-4.289, -0.446, 11.018], [-7.463, -0.05, 11.019], [-7.075, 4.742, 11.052], [-2.328, 7.247, 11.056], [-2.543, 1.9, 11.055], [-5.748, 2.241, 11.057], [-5.16, 7.346, 11.058], [-1.036, 4.3, 11.062], [-10.01, 3.47, 11.075], [-3.982, 4.628, 11.085], [-5.991, -1.164, 12.812], [-4.774, -3.86, 12.886], [-4.264, 1.238, 12.89], [-8.932, -0.866, 12.894], [-3.061, -1.431, 12.923], [-7.225, 1.508, 12.925], [-7.685, -3.567, 12.927], [-8.506, 4.153, 12.934], [-2.135, 8.786, 12.936], [-1.311, 0.952, 12.936], [-5.557, 3.902, 12.934], [-3.826, 6.354, 12.936], [-2.568, 3.632, 12.938], [-4.449, -0.47, 14.208], [-6.161, -2.843, 14.209], [-7.359, -0.172, 14.21], [-8.6, 2.484, 14.221], [-7.842, -5.246, 14.221], [-1.53, -0.724, 14.222], [-5.684, 2.203, 14.24], [-5.237, 7.318, 14.24], [-1.032, 4.374, 14.243], [-6.938, 4.893, 14.251], [-2.734, 1.943, 14.252], [-2.28, 7.059, 14.252], [-3.985, 4.632, 14.26], [-5.99, -1.164, 15.684], [-4.762, -3.836, 15.707], [-4.29, 1.236, 15.708], [-8.918, -0.89, 15.709], [-5.529, 3.914, 15.725], [-3.83, 6.325, 15.725], [-2.593, 3.648, 15.726], [-3.06, -1.434, 15.725], [-7.69, -3.566, 15.726], [-7.221, 1.51, 15.726], [-8.463, 4.184, 15.732], [-2.129, 8.731, 15.733], [-1.359, 0.972, 15.733], [-6.147, -2.854, 17.082], [-7.377, -0.18, 17.082], [-1.052, 4.367, 17.092], [-2.747, 1.956, 17.092], [-4.447, -0.451, 17.082], [-8.612, 2.492, 17.098], [-2.285, 7.04, 17.092], [-3.984, 4.631, 17.095], [-5.678, 2.224, 17.091], [-7.844, -5.259, 17.098], [-1.515, -0.718, 17.098], [-5.221, 7.302, 17.091], [-6.919, 4.898, 17.091], [-7.689, -3.564, 17.883], [-8.922, -0.892, 17.875], [-2.595, 3.652, 17.883], [-4.292, 1.244, 17.874], [-5.99, -1.16, 17.864], [-2.13, 8.732, 17.888], [-3.829, 6.325, 17.883], [-5.527, 3.92, 17.882], [-7.222, 1.513, 17.883], [-1.36, 0.977, 17.887], [-3.059, -1.43, 17.882], [-4.757, -3.834, 17.874], [-8.461, 4.188, 17.887], [-6.145, -2.853, 19.263], [-7.378, -0.183, 19.263], [-1.051, 4.365, 19.268], [-2.75, 1.957, 19.269], [-4.449, -0.45, 19.263], [-8.614, 2.492, 19.273], [-2.285, 7.037, 19.269], [-3.984, 4.631, 19.27], [-5.681, 2.224, 19.268], [-7.844, -5.26, 19.272], [-1.516, -0.717, 19.272], [-5.221, 7.304, 19.268], [-6.917, 4.9, 19.269], [-7.687, -3.565, 20.67], [-8.922, -0.892, 20.67], [-2.594, 3.652, 20.671], [-4.292, 1.244, 20.67], [-5.99, -1.161, 20.667], [-2.131, 8.731, 20.673], [-3.829, 6.326, 20.672], [-5.527, 3.919, 20.671], [-7.224, 1.512, 20.67], [-1.36, 0.978, 20.673], [-3.059, -1.428, 20.67], [-4.756, -3.834, 20.67], [-8.459, 4.187, 20.673], [-6.148, -2.855, 22.072], [-7.382, -0.182, 22.072], [-1.054, 4.364, 22.074], [-2.752, 1.957, 22.074], [-4.45, -0.45, 22.072], [-8.617, 2.491, 22.076], [-2.289, 7.037, 22.075], [-3.987, 4.631, 22.075], [-5.685, 2.224, 22.074], [-7.846, -5.262, 22.076], [-1.518, -0.717, 22.076], [-5.222, 7.304, 22.075], [-6.92, 4.898, 22.075], [-7.691, -3.569, 23.46], [-8.926, -0.895, 23.461], [-2.597, 3.65, 23.461], [-4.295, 1.243, 23.461], [-5.993, -1.163, 23.46], [-2.134, 8.73, 23.463], [-3.832, 6.324, 23.463], [-5.53, 3.917, 23.462], [-7.228, 1.511, 23.462], [-1.362, 0.976, 23.462], [-3.061, -1.43, 23.463], [-4.758, -3.836, 23.462], [-8.463, 4.185, 23.462], [-6.147, -2.857, 24.24], [-7.382, -0.184, 24.24], [-1.054, 4.362, 24.24], [-2.752, 1.955, 24.24], [-4.45, -0.451, 24.24], [-8.617, 2.49, 24.242], [-2.289, 7.035, 24.242], [-3.986, 4.629, 24.241], [-5.684, 2.222, 24.241], [-7.845, -5.263, 24.24], [-1.517, -0.718, 24.242], [-5.222, 7.302, 24.242], [-6.919, 4.896, 24.241], [-7.69, -3.57, 25.626], [-8.926, -0.896, 25.628], [-2.597, 3.649, 25.626], [-4.295, 1.241, 25.628], [-5.993, -1.164, 25.627], [-2.134, 8.728, 25.628], [-3.833, 6.323, 25.631], [-5.53, 3.916, 25.628], [-7.228, 1.51, 25.629], [-1.362, 0.975, 25.627], [-3.06, -1.432, 25.63], [-4.757, -3.837, 25.63], [-8.462, 4.184, 25.628], [-6.142, -2.854, 27.036], [-7.381, -0.18, 27.035], [-1.052, 4.366, 27.032], [-2.751, 1.957, 27.032], [-4.448, -0.452, 27.037], [-8.614, 2.493, 27.035], [-2.29, 7.04, 27.038], [-3.986, 4.634, 27.036], [-5.682, 2.224, 27.035], [-7.841, -5.261, 27.032], [-1.516, -0.718, 27.036], [-5.219, 7.306, 27.042], [-6.914, 4.901, 27.037], [-7.688, -3.566, 28.43], [-8.925, -0.89, 28.436], [-2.595, 3.65, 28.431], [-4.294, 1.241, 28.436], [-5.994, -1.16, 28.438], [-2.127, 8.734, 28.438], [-3.832, 6.329, 28.447], [-5.525, 3.914, 28.438], [-7.224, 1.512, 28.442], [-1.358, 0.977, 28.431], [-3.059, -1.433, 28.447], [-4.749, -3.834, 28.446], [-8.455, 4.186, 28.436]]}, "structure_relaxed_in_r2scan": {"lattice_angstrom": [[-2.007, 10.427, 0.0], [-8.027, -6.951, 0.0], [2.805, -1.967, 44.936]], "species": ["B", "B", "B", "B", "B", "B", "B", "B", "B", "B", "B", "B", "B", "B", "B", "B", "B", "B", "B", "B", "B", "B", "B", "B", "B", "B", "Ru", "Ru", "Ru", "Ru", "Ru", "Ru", "Ru", "Ru", "Ru", "Ru", "Ru", "Ru", "Ru", "Ge", "Ge", "Ge", "Ge", "Ge", "Ge", "Ge", "Ge", "Ge", "Ge", "Ge", "Ge", "Ge", "Ge", "Ge", "Ge", "Ge", "Ge", "Ge", "Ge", "Ge", "Ge", "Ge", "Ge", "Ge", "Ge", "Ge", "Ge", "Ge", "Ge", "Ge", "Ge", "Ge", "Ge", "Ge", "Ge", "Ge", "Ge", "Ge", "Ge", "Ge", "Ge", "Ge", "Ge", "Ge", "Ge", "Ge", "Ge", "Ge", "Ge", "Ge", "Ge", "Ge", "Ge", "Ge", "Ge", "Ge", "Ge", "Ge", "Ge", "Ge", "Ge", "Ge", "Ge", "Ge", "Ge", "Ge", "Ge", "Ge", "Ge", "Ge", "Ge", "Ge", "Ge", "Ge", "Ge", "Ge", "Ge", "Ge", "Ge", "Ge", "Ge", "Ge", "Ge", "Ge", "Ge", "Ge", "Ge", "Ge", "Ge", "Ge", "Ge", "Ge", "Ge", "Ge", "Ge", "Ge", "Ge", "Ge", "Ge", "Ge", "Ge", "Ge", "Ge", "Ge", "Ru", "Ru", "Ru", "Ru", "Ru", "Ru", "Ru", "Ru", "Ru", "Ru", "Ru", "Ru", "Ru", "B", "B", "B", "B", "B", "B", "B", "B", "B", "B", "B", "B", "B", "Ru", "Ru", "Ru", "Ru", "Ru", "Ru", "Ru", "Ru", "Ru", "Ru", "Ru", "Ru", "Ru", "B", "B", "B", "B", "B", "B", "B", "B", "B", "B", "B", "B", "B", "B", "B", "B", "B", "B", "B", "B", "B", "B", "B", "B", "B", "B", "Ru", "Ru", "Ru", "Ru", "Ru", "Ru", "Ru", "Ru", "Ru", "Ru", "Ru", "Ru", "Ru", "B", "B", "B", "B", "B", "B", "B", "B", "B", "B", "B", "B", "B", "Ru", "Ru", "Ru", "Ru", "Ru", "Ru", "Ru", "Ru", "Ru", "Ru", "Ru", "Ru", "Ru", "B", "B", "B", "B", "B", "B", "B", "B", "B", "B", "B", "B", "B", "B", "B", "B", "B", "B", "B", "B", "B", "B", "B", "B", "B", "B", "Ru", "Ru", "Ru", "Ru", "Ru", "Ru", "Ru", "Ru", "Ru", "Ru", "Ru", "Ru", "Ru", "B", "B", "B", "B", "B", "B", "B", "B", "B", "B", "B", "B", "B", "Ru", "Ru", "Ru", "Ru", "Ru", "Ru", "Ru", "Ru", "Ru", "Ru", "Ru", "Ru", "Ru"], "cartesian_positions_angstrom": [[-4.782, -3.829, -15.136], [-4.32, 1.253, -15.133], [-8.951, -0.888, -15.134], [-5.549, 3.926, -15.126], [-3.858, 6.326, -15.128], [-2.625, 3.662, -15.126], [-7.703, -3.562, -15.114], [-3.09, -1.409, -15.117], [-7.26, 1.508, -15.113], [-8.483, 4.189, -15.104], [-1.386, 0.993, -15.105], [-2.165, 8.735, -15.107], [-6.017, -1.154, -15.085], [-5.403, 5.615, -14.345], [-4.162, 2.942, -14.343], [-2.468, 5.352, -14.345], [-3.717, 8.033, -14.332], [-7.1, 3.193, -14.328], [-1.214, 2.683, -14.328], [-2.005, 10.429, -14.317], [-5.866, 0.542, -14.304], [-4.622, -2.136, -14.308], [-7.563, -1.875, -14.306], [-6.322, -4.573, -14.312], [-8.825, 0.816, -14.314], [-2.906, 0.288, -14.314], [-4.312, 1.218, -12.999], [-4.815, -3.818, -13.002], [-8.928, -0.862, -13.001], [-7.273, 1.48, -12.969], [-7.672, -3.552, -12.972], [-3.107, -1.388, -12.973], [-5.561, 3.92, -12.981], [-3.865, 6.342, -12.984], [-2.614, 3.661, -12.981], [-8.476, 4.15, -12.96], [-1.358, 1.017, -12.96], [-2.208, 8.749, -12.963], [-6.016, -1.154, -12.911], [-5.532, 5.675, -11.042], [-4.14, 2.802, -11.043], [-7.028, 3.141, -11.087], [-2.357, 5.441, -11.042], [-1.203, 2.775, -11.087], [-3.798, 7.998, -11.083], [-6.14, -3.128, -11.045], [-4.253, -0.278, -11.044], [-7.66, -0.066, -11.044], [-2.011, 10.431, -11.05], [-6.083, 3.461, -8.732], [-1.96, 3.434, -8.732], [-3.995, 7.014, -8.731], [-4.048, -0.014, -8.593], [-6.015, -3.431, -8.594], [-7.99, -0.02, -8.593], [-2.007, 10.428, -8.578], [-4.01, 4.634, -7.874], [-8.027, 4.654, -7.787], [-1.984, 8.1, -7.788], [-2.02, 1.149, -7.786], [-6.024, 1.179, -7.766], [-3.988, -2.316, -7.766], [-8.033, -2.334, -7.765], [-8.027, -2.317, -5.325], [-2.007, 8.11, -5.325], [-6.02, 1.158, -5.325], [-8.027, 4.634, -5.325], [-2.007, 1.158, -5.325], [-4.013, 4.634, -5.325], [-4.013, -2.317, -5.325], [-6.02, -1.158, -4.506], [-8.027, 2.317, -4.506], [-4.013, 2.317, -4.506], [-6.02, 5.793, -4.506], [-8.027, -4.634, -4.506], [-2.007, 5.793, -4.506], [-2.007, -1.158, -4.506], [-6.02, -1.158, -2.048], [-8.027, 2.317, -2.048], [-4.013, 2.317, -2.048], [-6.02, 5.793, -2.048], [-8.027, -4.634, -2.048], [-2.007, 5.793, -2.048], [-2.007, -1.158, -2.048], [-4.013, 0.0, -1.229], [-6.02, 3.476, -1.229], [-2.007, 3.476, -1.229], [-4.013, 6.951, -1.229], [-6.02, -3.476, -1.229], [-8.027, 0.0, -1.229], [-2.007, 10.427, -1.229], [-4.013, 0.0, 1.229], [-6.02, 3.476, 1.229], [-2.007, 3.476, 1.229], [-4.013, 6.951, 1.229], [-6.02, -3.476, 1.229], [-8.027, 0.0, 1.229], [0.0, 0.0, 1.229], [-2.007, 1.158, 2.048], [-4.013, 4.634, 2.048], [-8.027, -2.317, 2.048], [-2.007, 8.11, 2.048], [-4.013, -2.317, 2.048], [-6.02, 1.158, 2.048], [-8.027, 4.634, 2.048], [-2.007, 1.158, 4.506], [-4.013, 4.634, 4.506], [-8.027, -2.317, 4.506], [-2.007, 8.11, 4.506], [-4.013, -2.317, 4.506], [-6.02, 1.158, 4.506], [-8.027, 4.634, 4.506], [-8.027, -4.634, 5.325], [-2.007, 5.793, 5.325], [-6.02, -1.158, 5.325], [-8.027, 2.317, 5.325], [-2.007, -1.158, 5.325], [-4.013, 2.317, 5.325], [-6.02, 5.793, 5.325], [-6.019, -1.167, 7.717], [-2.012, -1.166, 7.788], [-8.026, -4.633, 7.789], [-8.017, 2.307, 7.789], [-5.997, 5.767, 7.8], [-4.008, 2.34, 7.803], [-2.032, 5.774, 7.809], [-6.014, -3.46, 8.588], [-4.033, -0.023, 8.589], [-7.997, -0.022, 8.589], [-10.027, 3.466, 8.612], [-4.04, 6.981, 8.732], [-6.033, 3.429, 8.738], [-1.962, 3.466, 8.742], [-6.22, -3.027, 11.034], [-4.272, -0.423, 11.037], [-7.502, -0.039, 11.033], [-7.117, 4.708, 11.073], [-2.348, 7.304, 11.071], [-2.492, 1.88, 11.074], [-5.74, 2.297, 11.078], [-5.123, 7.309, 11.08], [-1.089, 4.279, 11.076], [-10.011, 3.468, 11.07], [-3.984, 4.625, 11.09], [-5.998, -1.167, 12.795], [-4.782, -3.873, 12.888], [-4.257, 1.242, 12.889], [-8.945, -0.86, 12.893], [-3.069, -1.451, 12.936], [-7.22, 1.515, 12.933], [-7.703, -3.549, 12.94], [-8.543, 4.158, 12.974], [-2.126, 8.808, 12.973], [-1.299, 0.93, 12.973], [-5.558, 3.906, 12.96], [-3.824, 6.348, 12.961], [-2.573, 3.632, 12.962], [-4.454, -0.468, 14.224], [-6.159, -2.838, 14.227], [-7.359, -0.169, 14.224], [-8.584, 2.484, 14.253], [-7.853, -5.218, 14.252], [-1.549, -0.733, 14.251], [-5.674, 2.2, 14.274], [-5.247, 7.311, 14.279], [-1.035, 4.394, 14.281], [-6.947, 4.893, 14.282], [-2.732, 1.941, 14.284], [-2.278, 7.07, 14.289], [-3.983, 4.632, 14.304], [-5.993, -1.16, 15.681], [-4.768, -3.837, 15.714], [-4.285, 1.237, 15.716], [-8.921, -0.878, 15.718], [-5.533, 3.919, 15.744], [-3.829, 6.327, 15.745], [-2.594, 3.65, 15.745], [-3.058, -1.432, 15.733], [-7.696, -3.564, 15.734], [-7.222, 1.516, 15.731], [-8.471, 4.188, 15.752], [-2.128, 8.738, 15.754], [-1.358, 0.97, 15.753], [-6.15, -2.854, 17.098], [-7.378, -0.176, 17.1], [-1.053, 4.37, 17.109], [-2.747, 1.956, 17.115], [-4.446, -0.45, 17.099], [-8.612, 2.496, 17.123], [-2.287, 7.043, 17.116], [-3.986, 4.632, 17.117], [-5.679, 2.225, 17.109], [-7.847, -5.258, 17.123], [-1.515, -0.719, 17.123], [-5.223, 7.303, 17.11], [-6.921, 4.898, 17.115], [-7.692, -3.562, 17.9], [-8.922, -0.891, 17.889], [-2.596, 3.653, 17.904], [-4.292, 1.242, 17.888], [-5.992, -1.161, 17.868], [-2.131, 8.732, 17.914], [-3.832, 6.324, 17.904], [-5.528, 3.918, 17.903], [-7.222, 1.512, 17.898], [-1.362, 0.976, 17.913], [-3.061, -1.432, 17.898], [-4.76, -3.833, 17.887], [-8.461, 4.188, 17.913], [-6.146, -2.849, 19.278], [-7.377, -0.182, 19.278], [-1.052, 4.369, 19.285], [-2.753, 1.959, 19.288], [-4.451, -0.448, 19.278], [-8.612, 2.493, 19.292], [-2.286, 7.037, 19.288], [-3.987, 4.632, 19.291], [-5.682, 2.223, 19.285], [-7.845, -5.256, 19.291], [-1.52, -0.717, 19.292], [-5.225, 7.306, 19.286], [-6.918, 4.903, 19.288], [-7.688, -3.566, 20.674], [-8.922, -0.894, 20.674], [-2.596, 3.65, 20.677], [-4.295, 1.24, 20.673], [-5.992, -1.163, 20.668], [-2.132, 8.728, 20.678], [-3.833, 6.324, 20.676], [-5.531, 3.914, 20.675], [-7.225, 1.507, 20.675], [-1.362, 0.976, 20.679], [-3.064, -1.43, 20.675], [-4.76, -3.835, 20.673], [-8.46, 4.185, 20.679], [-6.145, -2.852, 22.08], [-7.38, -0.182, 22.081], [-1.051, 4.367, 22.081], [-2.752, 1.958, 22.082], [-4.45, -0.449, 22.081], [-8.614, 2.492, 22.085], [-2.287, 7.039, 22.084], [-3.987, 4.633, 22.084], [-5.683, 2.223, 22.083], [-7.843, -5.259, 22.082], [-1.517, -0.716, 22.084], [-5.222, 7.306, 22.084], [-6.917, 4.9, 22.084], [-7.689, -3.567, 23.456], [-8.925, -0.892, 23.46], [-2.596, 3.651, 23.457], [-4.294, 1.244, 23.461], [-5.993, -1.161, 23.461], [-2.132, 8.732, 23.461], [-3.831, 6.325, 23.463], [-5.528, 3.917, 23.462], [-7.226, 1.512, 23.462], [-1.361, 0.977, 23.457], [-3.06, -1.429, 23.463], [-4.757, -3.835, 23.463], [-8.46, 4.186, 23.46], [-6.146, -2.854, 24.255], [-7.382, -0.18, 24.256], [-1.051, 4.365, 24.252], [-2.75, 1.958, 24.254], [-4.449, -0.449, 24.257], [-8.614, 2.493, 24.258], [-2.287, 7.039, 24.258], [-3.984, 4.632, 24.257], [-5.683, 2.224, 24.258], [-7.843, -5.261, 24.254], [-1.515, -0.716, 24.258], [-5.219, 7.305, 24.26], [-6.916, 4.898, 24.258], [-7.688, -3.568, 25.627], [-8.925, -0.895, 25.632], [-2.594, 3.65, 25.627], [-4.294, 1.242, 25.633], [-5.993, -1.162, 25.633], [-2.13, 8.732, 25.634], [-3.828, 6.324, 25.636], [-5.526, 3.916, 25.634], [-7.226, 1.511, 25.636], [-1.36, 0.977, 25.628], [-3.06, -1.429, 25.636], [-4.757, -3.836, 25.636], [-8.458, 4.186, 25.633], [-6.142, -2.853, 27.041], [-7.382, -0.176, 27.047], [-1.051, 4.37, 27.037], [-2.752, 1.957, 27.036], [-4.449, -0.45, 27.044], [-8.611, 2.497, 27.046], [-2.288, 7.045, 27.044], [-3.984, 4.636, 27.039], [-5.682, 2.224, 27.045], [-7.839, -5.26, 27.037], [-1.516, -0.715, 27.04], [-5.219, 7.308, 27.038], [-6.912, 4.901, 27.043], [-7.691, -3.571, 28.416], [-8.927, -0.892, 28.431], [-2.592, 3.647, 28.416], [-4.294, 1.239, 28.433], [-5.996, -1.162, 28.43], [-2.127, 8.735, 28.43], [-3.831, 6.329, 28.437], [-5.524, 3.911, 28.43], [-7.224, 1.511, 28.441], [-1.36, 0.978, 28.417], [-3.061, -1.434, 28.439], [-4.75, -3.838, 28.438], [-8.456, 4.186, 28.432]]}}, {"contact_face": "(0001)", "contact_strains_percent": [1.2, 1.2], "area_angstrom2": 97.6, "formula": "B91Ge110Ru78", "electron_barrier_eV": 0.71, "hole_barrier_eV": -0.05, "interface_energy_J_per_m2": 1.33, "k_mesh": [4, 4, 1], "largest_force_eV_per_angstrom": 0.097, "relaxation_settled": true, "thickest_mixed_layer_angstrom": 0.0, "contact_atoms": 169, "contact_atoms_over_3.6_angstrom_from_the_semiconductors": 117, "structure_from_the_learned_potential": {"lattice_angstrom": [[-2.007, 10.427, 0.0], [-8.027, -6.951, 0.0], [-3.369, 2.518, 41.518]], "species": ["Ru", "Ru", "Ru", "Ru", "Ru", "Ru", "Ru", "Ru", "Ru", "Ru", "Ru", "Ru", "Ru", "B", "B", "B", "B", "B", "B", "B", "B", "B", "B", "B", "B", "B", "Ru", "Ru", "Ru", "Ru", "Ru", "Ru", "Ru", "Ru", "Ru", "Ru", "Ru", "Ru", "Ru", "Ge", "Ge", "Ge", "Ge", "Ge", "Ge", "Ge", "Ge", "Ge", "Ge", "Ge", "Ge", "Ge", "Ge", "Ge", "Ge", "Ge", "Ge", "Ge", "Ge", "Ge", "Ge", "Ge", "Ge", "Ge", "Ge", "Ge", "Ge", "Ge", "Ge", "Ge", "Ge", "Ge", "Ge", "Ge", "Ge", "Ge", "Ge", "Ge", "Ge", "Ge", "Ge", "Ge", "Ge", "Ge", "Ge", "Ge", "Ge", "Ge", "Ge", "Ge", "Ge", "Ge", "Ge", "Ge", "Ge", "Ge", "Ge", "Ge", "Ge", "Ge", "Ge", "Ge", "Ge", "Ge", "Ge", "Ge", "Ge", "Ge", "Ge", "Ge", "Ge", "Ge", "Ge", "Ge", "Ge", "Ge", "Ge", "Ge", "Ge", "Ge", "Ge", "Ge", "Ge", "Ge", "Ge", "Ge", "Ge", "Ge", "Ge", "Ge", "Ge", "Ge", "Ge", "Ge", "Ge", "Ge", "Ge", "Ge", "Ge", "Ge", "Ge", "Ge", "Ge", "Ge", "Ge", "Ge", "Ge", "Ge", "Ge", "Ru", "Ru", "Ru", "Ru", "Ru", "Ru", "Ru", "Ru", "Ru", "Ru", "Ru", "Ru", "Ru", "B", "B", "B", "B", "B", "B", "B", "B", "B", "B", "B", "B", "B", "Ru", "Ru", "Ru", "Ru", "Ru", "Ru", "Ru", "Ru", "Ru", "Ru", "Ru", "Ru", "Ru", "B", "B", "B", "B", "B", "B", "B", "B", "B", "B", "B", "B", "B", "B", "B", "B", "B", "B", "B", "B", "B", "B", "B", "B", "B", "B", "Ru", "Ru", "Ru", "Ru", "Ru", "Ru", "Ru", "Ru", "Ru", "Ru", "Ru", "Ru", "Ru", "B", "B", "B", "B", "B", "B", "B", "B", "B", "B", "B", "B", "B", "Ru", "Ru", "Ru", "Ru", "Ru", "Ru", "Ru", "Ru", "Ru", "Ru", "Ru", "Ru", "Ru", "B", "B", "B", "B", "B", "B", "B", "B", "B", "B", "B", "B", "B", "B", "B", "B", "B", "B", "B", "B", "B", "B", "B", "B", "B", "B"], "cartesian_positions_angstrom": [[-10.056, 3.479, -15.814], [-7.433, 4.817, -15.807], [-5.117, 0.271, -15.806], [-7.586, 1.875, -15.805], [-2.493, 1.606, -15.808], [-7.741, -1.067, -15.808], [-4.961, 3.211, -15.813], [-5.27, -2.67, -15.807], [-2.182, 7.489, -15.809], [-7.895, -4.007, -15.807], [-4.809, 6.152, -15.813], [-2.647, -1.333, -15.806], [-2.338, 4.55, -15.814], [-6.656, 3.309, -14.345], [-1.569, 3.036, -14.347], [-3.876, 7.577, -14.347], [-4.034, 4.641, -14.341], [-1.722, 0.095, -14.336], [-9.28, 1.965, -14.337], [-7.12, -5.517, -14.336], [-6.818, 0.36, -14.333], [-4.343, -1.234, -14.332], [-6.961, -2.581, -14.334], [-4.183, 1.694, -14.332], [-1.408, 5.984, -14.334], [-6.511, 6.243, -14.333], [-10.053, 3.482, -13.019], [-7.576, 1.884, -13.0], [-5.11, 0.277, -12.998], [-7.424, 4.814, -13.0], [-4.965, 3.214, -13.016], [-7.9, -4.0, -13.004], [-4.803, 6.162, -13.016], [-2.487, 1.618, -13.002], [-2.643, -1.341, -13.003], [-2.331, 4.546, -13.018], [-7.743, -1.06, -13.002], [-5.268, -2.673, -13.0], [-2.188, 7.492, -13.003], [-4.03, 4.64, -11.129], [-6.612, 3.31, -11.114], [-3.89, 7.542, -11.115], [-1.586, 3.068, -11.115], [-7.154, -5.543, -11.116], [-1.683, 0.08, -11.12], [-4.344, -1.204, -11.11], [-6.93, -2.593, -11.112], [-6.846, 0.336, -11.11], [-9.288, 2.003, -11.118], [-1.412, 5.973, -11.074], [-4.185, 1.705, -11.071], [-6.498, 6.244, -11.072], [-10.021, 3.476, -8.783], [-8.029, -0.028, -8.746], [-4.028, 0.026, -8.747], [-5.978, -3.481, -8.748], [-4.013, 4.637, -7.943], [-6.112, 3.436, -8.638], [-3.994, 7.055, -8.636], [-1.926, 3.414, -8.636], [-8.062, 4.647, -7.771], [-6.044, 1.122, -7.774], [-1.991, 1.114, -7.778], [-4.026, -2.272, -7.774], [-7.973, -2.328, -7.779], [-1.965, 8.14, -7.776], [-8.027, -2.317, -5.325], [-2.007, 8.11, -5.325], [-6.02, 1.158, -5.325], [-8.027, 4.634, -5.325], [-2.007, 1.158, -5.325], [-4.013, 4.634, -5.325], [-4.013, -2.317, -5.325], [-6.02, -1.158, -4.506], [-8.027, 2.317, -4.506], [-4.013, 2.317, -4.506], [-6.02, 5.793, -4.506], [-8.027, -4.634, -4.506], [-2.007, 5.793, -4.506], [-2.007, -1.158, -4.506], [-6.02, -1.158, -2.048], [-8.027, 2.317, -2.048], [-4.013, 2.317, -2.048], [-6.02, 5.793, -2.048], [-8.027, -4.634, -2.048], [-2.007, 5.793, -2.048], [-2.007, -1.158, -2.048], [-4.013, 0.0, -1.229], [-6.02, 3.476, -1.229], [-2.007, 3.476, -1.229], [-4.013, 6.951, -1.229], [-6.02, -3.476, -1.229], [-8.027, 0.0, -1.229], [-2.007, 10.427, -1.229], [-4.013, 0.0, 1.229], [-6.02, 3.476, 1.229], [-2.007, 3.476, 1.229], [-4.013, 6.951, 1.229], [-6.02, -3.476, 1.229], [-8.027, 0.0, 1.229], [0.0, 0.0, 1.229], [-2.007, 1.158, 2.048], [-4.013, 4.634, 2.048], [-8.027, -2.317, 2.048], [-2.007, 8.11, 2.048], [-4.013, -2.317, 2.048], [-6.02, 1.158, 2.048], [-8.027, 4.634, 2.048], [-2.007, 1.158, 4.506], [-4.013, 4.634, 4.506], [-8.027, -2.317, 4.506], [-2.007, 8.11, 4.506], [-4.013, -2.317, 4.506], [-6.02, 1.158, 4.506], [-8.027, 4.634, 4.506], [-8.027, -4.634, 5.325], [-2.007, 5.793, 5.325], [-6.02, -1.158, 5.325], [-8.027, 2.317, 5.325], [-2.007, -1.158, 5.325], [-4.013, 2.317, 5.325], [-6.02, 5.793, 5.325], [-5.988, -1.123, 7.76], [-8.015, 2.267, 7.764], [-4.062, 2.331, 7.764], [-2.021, 5.848, 7.786], [-5.964, 5.779, 7.787], [-2.049, -1.201, 7.791], [-2.088, 3.538, 8.624], [-2.02, 10.327, 8.621], [-5.925, -3.433, 8.624], [-4.021, 0.043, 8.73], [-6.06, 3.454, 8.731], [-8.026, -4.632, 7.936], [-7.99, -0.025, 8.736], [-4.012, 6.947, 8.847], [-7.553, 4.232, 11.076], [-7.886, -1.675, 11.076], [-2.597, 0.988, 11.075], [-5.134, 2.653, 11.105], [-5.173, -0.313, 11.107], [-7.726, 1.208, 11.11], [-2.301, 6.904, 11.108], [-4.919, 5.536, 11.11], [-2.788, -1.938, 11.112], [-5.426, -3.287, 11.103], [-2.438, 3.918, 11.104], [-2.147, 9.858, 11.104], [-8.017, -4.612, 11.126], [-6.162, -1.76, 12.988], [-5.712, 7.06, 12.988], [-3.229, 5.454, 12.987], [-0.776, 3.854, 13.012], [-8.487, 2.781, 12.992], [-6.013, 1.182, 12.992], [-3.081, 8.408, 12.989], [-3.392, 2.523, 12.991], [-6.318, -4.691, 13.013], [-0.914, 0.906, 13.014], [-5.871, 4.119, 13.003], [-8.63, -0.164, 13.004], [-3.54, -0.412, 13.005], [-7.86, -1.671, 14.329], [-2.62, 1.012, 14.33], [-7.564, 4.208, 14.33], [-4.929, 5.553, 14.322], [-2.317, 6.889, 14.322], [-2.773, -1.943, 14.323], [-7.713, 1.265, 14.329], [-8.022, -4.61, 14.334], [-5.096, 2.612, 14.329], [-5.237, -0.328, 14.329], [-5.403, -3.267, 14.334], [-2.149, 9.828, 14.335], [-2.468, 3.938, 14.334], [-0.769, 3.854, 15.807], [-6.018, 1.181, 15.797], [-5.709, 7.064, 15.798], [-6.171, -1.758, 15.798], [-6.328, -4.701, 15.807], [-0.924, 0.915, 15.808], [-8.487, 2.784, 15.8], [-3.24, 5.459, 15.798], [-3.085, 8.399, 15.798], [-3.396, 2.518, 15.799], [-5.865, 4.124, 15.803], [-8.643, -0.157, 15.804], [-3.546, -0.423, 15.804], [-5.401, -3.273, 17.176], [-7.561, 4.212, 17.177], [-7.716, 1.269, 17.175], [-7.87, -1.669, 17.177], [-8.025, -4.61, 17.179], [-2.159, 9.827, 17.177], [-2.313, 6.886, 17.174], [-2.468, 3.945, 17.176], [-2.622, 1.004, 17.177], [-2.776, -1.937, 17.174], [-4.938, 5.549, 17.174], [-5.094, 2.609, 17.175], [-5.244, -0.332, 17.175], [-6.327, -4.7, 17.966], [-8.488, 2.785, 17.963], [-8.642, -0.155, 17.964], [-0.77, 3.856, 17.966], [-0.924, 0.914, 17.966], [-3.085, 8.4, 17.962], [-3.24, 5.46, 17.961], [-3.395, 2.519, 17.962], [-3.548, -0.422, 17.964], [-5.709, 7.064, 17.961], [-5.864, 4.123, 17.964], [-6.018, 1.182, 17.962], [-6.172, -1.758, 17.962], [-5.4, -3.274, 19.35], [-7.562, 4.211, 19.352], [-7.716, 1.27, 19.351], [-7.87, -1.67, 19.351], [-8.025, -4.611, 19.353], [-2.159, 9.825, 19.352], [-2.314, 6.885, 19.35], [-2.469, 3.944, 19.351], [-2.623, 1.003, 19.352], [-2.776, -1.938, 19.35], [-4.938, 5.548, 19.35], [-5.092, 2.607, 19.35], [-5.247, -0.334, 19.35], [-6.325, -4.698, 20.754], [-8.486, 2.788, 20.755], [-8.641, -0.153, 20.754], [-0.769, 3.858, 20.754], [-0.922, 0.916, 20.755], [-3.083, 8.402, 20.754], [-3.238, 5.462, 20.754], [-3.393, 2.521, 20.754], [-3.547, -0.42, 20.754], [-5.707, 7.066, 20.753], [-5.862, 4.125, 20.754], [-6.017, 1.184, 20.754], [-6.171, -1.757, 20.754], [-5.4, -3.273, 22.157], [-7.562, 4.212, 22.159], [-7.716, 1.272, 22.16], [-7.871, -1.669, 22.159], [-8.025, -4.61, 22.16], [-2.159, 9.827, 22.16], [-2.313, 6.887, 22.159], [-2.468, 3.946, 22.158], [-2.622, 1.004, 22.159], [-2.776, -1.936, 22.158], [-4.937, 5.549, 22.158], [-5.092, 2.608, 22.158], [-5.246, -0.332, 22.158], [-6.325, -4.698, 23.545], [-8.486, 2.789, 23.548], [-8.64, -0.152, 23.547], [-0.769, 3.858, 23.547], [-0.922, 0.917, 23.548], [-3.083, 8.403, 23.547], [-3.238, 5.462, 23.547], [-3.392, 2.521, 23.544], [-3.546, -0.419, 23.546], [-5.708, 7.066, 23.544], [-5.862, 4.125, 23.546], [-6.017, 1.184, 23.547], [-6.171, -1.756, 23.544], [-5.398, -3.272, 24.332], [-7.56, 4.213, 24.334], [-7.714, 1.274, 24.336], [-7.868, -1.667, 24.334], [-8.022, -4.608, 24.334], [-2.157, 9.828, 24.336], [-2.31, 6.888, 24.336], [-2.466, 3.947, 24.334], [-2.619, 1.007, 24.334], [-2.773, -1.935, 24.333], [-4.935, 5.551, 24.332], [-5.089, 2.609, 24.334], [-5.244, -0.331, 24.333]]}, "structure_relaxed_in_r2scan": {"lattice_angstrom": [[-2.007, 10.427, 0.0], [-8.027, -6.951, 0.0], [-3.368, 2.515, 41.493]], "species": ["Ru", "Ru", "Ru", "Ru", "Ru", "Ru", "Ru", "Ru", "Ru", "Ru", "Ru", "Ru", "Ru", "B", "B", "B", "B", "B", "B", "B", "B", "B", "B", "B", "B", "B", "Ru", "Ru", "Ru", "Ru", "Ru", "Ru", "Ru", "Ru", "Ru", "Ru", "Ru", "Ru", "Ru", "Ge", "Ge", "Ge", "Ge", "Ge", "Ge", "Ge", "Ge", "Ge", "Ge", "Ge", "Ge", "Ge", "Ge", "Ge", "Ge", "Ge", "Ge", "Ge", "Ge", "Ge", "Ge", "Ge", "Ge", "Ge", "Ge", "Ge", "Ge", "Ge", "Ge", "Ge", "Ge", "Ge", "Ge", "Ge", "Ge", "Ge", "Ge", "Ge", "Ge", "Ge", "Ge", "Ge", "Ge", "Ge", "Ge", "Ge", "Ge", "Ge", "Ge", "Ge", "Ge", "Ge", "Ge", "Ge", "Ge", "Ge", "Ge", "Ge", "Ge", "Ge", "Ge", "Ge", "Ge", "Ge", "Ge", "Ge", "Ge", "Ge", "Ge", "Ge", "Ge", "Ge", "Ge", "Ge", "Ge", "Ge", "Ge", "Ge", "Ge", "Ge", "Ge", "Ge", "Ge", "Ge", "Ge", "Ge", "Ge", "Ge", "Ge", "Ge", "Ge", "Ge", "Ge", "Ge", "Ge", "Ge", "Ge", "Ge", "Ge", "Ge", "Ge", "Ge", "Ge", "Ge", "Ge", "Ge", "Ge", "Ge", "Ge", "Ru", "Ru", "Ru", "Ru", "Ru", "Ru", "Ru", "Ru", "Ru", "Ru", "Ru", "Ru", "Ru", "B", "B", "B", "B", "B", "B", "B", "B", "B", "B", "B", "B", "B", "Ru", "Ru", "Ru", "Ru", "Ru", "Ru", "Ru", "Ru", "Ru", "Ru", "Ru", "Ru", "Ru", "B", "B", "B", "B", "B", "B", "B", "B", "B", "B", "B", "B", "B", "B", "B", "B", "B", "B", "B", "B", "B", "B", "B", "B", "B", "B", "Ru", "Ru", "Ru", "Ru", "Ru", "Ru", "Ru", "Ru", "Ru", "Ru", "Ru", "Ru", "Ru", "B", "B", "B", "B", "B", "B", "B", "B", "B", "B", "B", "B", "B", "Ru", "Ru", "Ru", "Ru", "Ru", "Ru", "Ru", "Ru", "Ru", "Ru", "Ru", "Ru", "Ru", "B", "B", "B", "B", "B", "B", "B", "B", "B", "B", "B", "B", "B", "B", "B", "B", "B", "B", "B", "B", "B", "B", "B", "B", "B", "B"], "cartesian_positions_angstrom": [[-10.06, 3.479, -15.807], [-7.435, 4.816, -15.786], [-5.121, 0.274, -15.795], [-7.59, 1.874, -15.785], [-2.494, 1.606, -15.788], [-7.745, -1.069, -15.794], [-4.961, 3.212, -15.803], [-5.27, -2.669, -15.795], [-2.184, 7.491, -15.787], [-7.896, -4.007, -15.786], [-4.81, 6.152, -15.803], [-2.648, -1.331, -15.785], [-2.34, 4.55, -15.803], [-6.664, 3.302, -14.349], [-1.573, 3.027, -14.352], [-3.881, 7.575, -14.349], [-4.038, 4.636, -14.368], [-1.736, 0.089, -14.347], [-9.28, 1.955, -14.349], [-7.125, -5.514, -14.35], [-6.828, 0.354, -14.351], [-4.349, -1.238, -14.352], [-6.964, -2.588, -14.351], [-4.189, 1.695, -14.353], [-1.422, 5.976, -14.35], [-6.512, 6.231, -14.351], [-10.058, 3.482, -13.046], [-7.572, 1.877, -12.975], [-5.121, 0.284, -13.004], [-7.429, 4.814, -12.97], [-4.966, 3.217, -13.022], [-7.904, -3.99, -12.975], [-4.803, 6.16, -13.019], [-2.495, 1.616, -12.973], [-2.656, -1.343, -12.975], [-2.334, 4.539, -13.021], [-7.752, -1.069, -13.002], [-5.26, -2.675, -13.006], [-2.191, 7.487, -12.972], [-4.03, 4.637, -11.137], [-6.576, 3.311, -11.116], [-3.913, 7.511, -11.113], [-1.615, 3.098, -11.114], [-7.189, -5.571, -11.131], [-1.654, 0.072, -11.127], [-4.374, -1.149, -11.13], [-6.874, -2.595, -11.129], [-6.882, 0.297, -11.126], [-9.297, 2.043, -11.132], [-1.413, 5.966, -11.088], [-4.203, 1.702, -11.092], [-6.506, 6.26, -11.097], [-10.034, 3.478, -8.754], [-8.03, -0.005, -8.736], [-4.02, 0.012, -8.739], [-6.011, -3.473, -8.737], [-4.013, 4.638, -7.928], [-6.113, 3.458, -8.637], [-3.988, 7.047, -8.638], [-1.947, 3.414, -8.638], [-8.077, 4.646, -7.775], [-6.037, 1.131, -7.782], [-1.989, 1.109, -7.776], [-4.026, -2.28, -7.781], [-7.99, -2.318, -7.784], [-1.969, 8.152, -7.774], [-8.027, -2.317, -5.325], [-2.007, 8.11, -5.325], [-6.02, 1.158, -5.325], [-8.027, 4.634, -5.325], [-2.007, 1.158, -5.325], [-4.013, 4.634, -5.325], [-4.013, -2.317, -5.325], [-6.02, -1.158, -4.506], [-8.027, 2.317, -4.506], [-4.013, 2.317, -4.506], [-6.02, 5.793, -4.506], [-8.027, -4.634, -4.506], [-2.007, 5.793, -4.506], [-2.007, -1.158, -4.506], [-6.02, -1.158, -2.048], [-8.027, 2.317, -2.048], [-4.013, 2.317, -2.048], [-6.02, 5.793, -2.048], [-8.027, -4.634, -2.048], [-2.007, 5.793, -2.048], [-2.007, -1.158, -2.048], [-4.013, 0.0, -1.229], [-6.02, 3.476, -1.229], [-2.007, 3.476, -1.229], [-4.013, 6.951, -1.229], [-6.02, -3.476, -1.229], [-8.027, 0.0, -1.229], [-2.007, 10.427, -1.229], [-4.013, 0.0, 1.229], [-6.02, 3.476, 1.229], [-2.007, 3.476, 1.229], [-4.013, 6.951, 1.229], [-6.02, -3.476, 1.229], [-8.027, 0.0, 1.229], [0.0, 0.0, 1.229], [-2.007, 1.158, 2.048], [-4.013, 4.634, 2.048], [-8.027, -2.317, 2.048], [-2.007, 8.11, 2.048], [-4.013, -2.317, 2.048], [-6.02, 1.158, 2.048], [-8.027, 4.634, 2.048], [-2.007, 1.158, 4.506], [-4.013, 4.634, 4.506], [-8.027, -2.317, 4.506], [-2.007, 8.11, 4.506], [-4.013, -2.317, 4.506], [-6.02, 1.158, 4.506], [-8.027, 4.634, 4.506], [-8.027, -4.634, 5.325], [-2.007, 5.793, 5.325], [-6.02, -1.158, 5.325], [-8.027, 2.317, 5.325], [-2.007, -1.158, 5.325], [-4.013, 2.317, 5.325], [-6.02, 5.793, 5.325], [-5.986, -1.137, 7.761], [-8.031, 2.269, 7.762], [-4.054, 2.343, 7.763], [-2.011, 5.852, 7.798], [-5.968, 5.77, 7.801], [-2.058, -1.19, 7.803], [-2.072, 3.536, 8.648], [-2.025, 10.34, 8.645], [-5.933, -3.445, 8.649], [-4.045, 0.052, 8.715], [-6.051, 3.427, 8.716], [-8.029, -4.63, 7.929], [-7.967, -0.003, 8.723], [-4.009, 6.949, 8.788], [-7.529, 4.257, 11.099], [-7.918, -1.658, 11.106], [-2.588, 0.96, 11.1], [-5.179, 2.723, 11.124], [-5.096, -0.312, 11.126], [-7.768, 1.137, 11.125], [-2.32, 6.924, 11.126], [-4.9, 5.549, 11.135], [-2.8, -1.955, 11.131], [-5.444, -3.301, 11.117], [-2.426, 3.914, 11.114], [-2.153, 9.871, 11.116], [-8.025, -4.608, 11.125], [-6.161, -1.756, 12.961], [-5.713, 7.058, 12.989], [-3.224, 5.459, 12.986], [-0.779, 3.849, 13.011], [-8.483, 2.782, 12.963], [-6.015, 1.181, 12.957], [-3.083, 8.412, 12.989], [-3.395, 2.525, 12.963], [-6.326, -4.685, 13.012], [-0.91, 0.905, 13.012], [-5.876, 4.122, 13.029], [-8.635, -0.168, 13.032], [-3.534, -0.409, 13.031], [-7.862, -1.683, 14.353], [-2.618, 1.011, 14.354], [-7.573, 4.209, 14.352], [-4.932, 5.546, 14.35], [-2.319, 6.886, 14.352], [-2.775, -1.946, 14.353], [-7.713, 1.265, 14.347], [-8.026, -4.616, 14.366], [-5.094, 2.601, 14.346], [-5.246, -0.332, 14.345], [-5.408, -3.27, 14.348], [-2.146, 9.824, 14.348], [-2.472, 3.93, 14.346], [-0.767, 3.854, 15.799], [-6.015, 1.182, 15.779], [-5.707, 7.063, 15.789], [-6.171, -1.756, 15.782], [-6.327, -4.7, 15.8], [-0.921, 0.916, 15.8], [-8.482, 2.785, 15.782], [-3.237, 5.458, 15.788], [-3.082, 8.402, 15.79], [-3.394, 2.516, 15.782], [-5.863, 4.126, 15.802], [-8.642, -0.157, 15.803], [-3.543, -0.423, 15.802], [-5.399, -3.274, 17.17], [-7.56, 4.213, 17.175], [-7.716, 1.269, 17.171], [-7.871, -1.67, 17.174], [-8.024, -4.611, 17.178], [-2.157, 9.826, 17.172], [-2.312, 6.884, 17.173], [-2.468, 3.944, 17.172], [-2.621, 1.002, 17.175], [-2.775, -1.938, 17.173], [-4.937, 5.548, 17.172], [-5.092, 2.609, 17.17], [-5.243, -0.333, 17.169], [-6.325, -4.699, 17.964], [-8.485, 2.786, 17.955], [-8.641, -0.155, 17.964], [-0.768, 3.856, 17.964], [-0.922, 0.914, 17.963], [-3.083, 8.4, 17.958], [-3.238, 5.46, 17.957], [-3.394, 2.518, 17.955], [-3.547, -0.422, 17.964], [-5.707, 7.064, 17.957], [-5.862, 4.124, 17.964], [-6.016, 1.182, 17.953], [-6.171, -1.757, 17.954], [-5.399, -3.272, 19.344], [-7.561, 4.212, 19.347], [-7.715, 1.272, 19.346], [-7.869, -1.67, 19.347], [-8.024, -4.61, 19.35], [-2.158, 9.826, 19.346], [-2.314, 6.886, 19.347], [-2.468, 3.945, 19.346], [-2.622, 1.004, 19.348], [-2.775, -1.938, 19.346], [-4.936, 5.55, 19.346], [-5.091, 2.608, 19.345], [-5.247, -0.332, 19.345], [-6.325, -4.697, 20.747], [-8.486, 2.788, 20.746], [-8.64, -0.152, 20.746], [-0.769, 3.858, 20.747], [-0.922, 0.916, 20.747], [-3.083, 8.403, 20.747], [-3.237, 5.463, 20.747], [-3.392, 2.522, 20.746], [-3.547, -0.42, 20.746], [-5.706, 7.066, 20.746], [-5.862, 4.125, 20.746], [-6.017, 1.185, 20.745], [-6.17, -1.755, 20.746], [-5.4, -3.273, 22.142], [-7.561, 4.212, 22.146], [-7.715, 1.271, 22.147], [-7.87, -1.669, 22.146], [-8.026, -4.61, 22.148], [-2.159, 9.827, 22.148], [-2.313, 6.886, 22.147], [-2.467, 3.946, 22.146], [-2.621, 1.004, 22.147], [-2.776, -1.935, 22.146], [-4.936, 5.549, 22.146], [-5.093, 2.608, 22.146], [-5.246, -0.331, 22.146], [-6.326, -4.7, 23.528], [-8.487, 2.786, 23.534], [-8.64, -0.154, 23.533], [-0.769, 3.856, 23.537], [-0.923, 0.915, 23.538], [-3.084, 8.401, 23.534], [-3.237, 5.46, 23.536], [-3.393, 2.52, 23.527], [-3.546, -0.42, 23.536], [-5.708, 7.065, 23.528], [-5.862, 4.123, 23.535], [-6.017, 1.183, 23.537], [-6.171, -1.758, 23.528], [-5.4, -3.274, 24.313], [-7.561, 4.212, 24.319], [-7.716, 1.272, 24.322], [-7.869, -1.67, 24.319], [-8.023, -4.612, 24.322], [-2.159, 9.825, 24.322], [-2.312, 6.886, 24.321], [-2.468, 3.944, 24.321], [-2.622, 1.006, 24.321], [-2.776, -1.937, 24.318], [-4.936, 5.549, 24.319], [-5.09, 2.607, 24.32], [-5.245, -0.332, 24.32]]}}], "notes_on_the_results": {"notes": ["at hole barriers under 0.02 eV the Fermi level is inside r²SCAN's own valence band, whose holes may hold the barrier up", "the search could add or remove atoms at the chemical potentials given, as if from a reservoir, and the interface energy includes what that gained; had the two crystals been their only source, with pure elements left over, the same cells would give 1.70 J/m², or less if those elements reacted in turn"]}, "run_times": ["structure search with the learned potential PET-MAD, 3 runs (174 to 313 atoms): 808 to 1,475 s each on 16 vCPUs (Intel Xeon).", "r²SCAN relaxation in our DFT code, 2 runs (279 to 313 atoms): 221 to 601 s each on 60 vCPUs (Intel Xeon).", "r²SCAN single point in our DFT code (313 atoms): 2,709 s on 60 vCPUs (Intel Xeon).", "r²SCAN single point in our DFT code (279 atoms): 374 s on 60 vCPUs (Intel Xeon)."]}